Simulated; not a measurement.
{"formula": "Zn4Be3Si3O12S", "space_group": "P-43n", "property": "refractive index and optical absorption", "method": {"name": "r²SCAN by independent particles, moved to HSE06's gap, without excitons, local fields, phonons or spin–orbit coupling", "program": "dft", "known_error": "In our tests on 54 crystals with direct gaps over 1.2 eV, it missed the refractive index measured below the gap by 3% on average, while Abbe numbers were about a quarter too high, and absorption near the edge was often only half the measured."}, "notes": ["The remaining notes are on the crystal's structure and ground state.", "The gap in r²SCAN is typically 20 to 30% too narrow, by our tests."], "structure": {"cell": {"a": 8.102}, "sites": [["Zn", "8e", 0.1657, 0.1657, 0.1657], ["Be", "6c", 0.25, 0.5, 0], ["Si", "6d", 0.25, 0, 0.5], ["O", "24i", 0.0941, 0.3622, 0.6378], ["S", "2a", 0, 0, 0]], "relaxed_in": "r²SCAN", "starting_structure": "a calculated one from the Materials Project"}, "values": {"refractive_index_at_long_wavelengths": 1.71, "electronic_permittivity": 2.94, "refractive_index_at_589_nm": 1.73, "abbe_number": 53, "onset_of_direct_absorption_at_1_per_μm_eV": 5.99, "onset_above_band_gap_eV": 0.14, "onset_of_direct_absorption_at_10_per_μm_eV": 6.44, "direct_absorption_at_589_nm_per_μm": 0, "efficiency_of_an_ideal_solar_cell_0.5_μm_thick_by_direct_absorption_percent": 0.0}, "ground_state": {"method": "r²SCAN", "program": "dft", "energy_above_hull_meV_per_atom": 0, "magnetic_order": "none"}, "notes_on_the_results": {"notes": ["Every transition is moved up by 1.19 eV, which makes the least direct gap 5.91 eV, as in HSE06. The band gap in HSE06 is 5.85 eV, and without phonons nothing is absorbed between the two.", "The transition across r²SCAN's least direct gap, at Γ, is forbidden or nearly so: its Kane energy 2|p|²/m is under 0.01 eV. The first transition at that point whose mean Kane energy is 1 eV or more lies 0.08 eV higher.", "Up to 13 eV, the mean ε₂, smoothed, has peaks of 1.9 at 7.4 eV, 3.5 at 8.4 eV, 3.6 at 9.8 eV and 3.5 at 12.5 eV.", "The onsets share the error of HSE06's gap. In our tests on crystals other than halides to which it gave 4 to 6 eV, HSE06 missed 14 measured band gaps by 0.4 eV on average, nearly always too narrow, and 28 edges of absorption by as much, either way."]}, "run_times": {"this_property": ["HSE06 single point with band energies (46 atoms, 3×3×3 k-mesh, bands at 4 k-points): 1.7 min on 16 vCPUs (AMD EPYC).", "r²SCAN single point with independent-particle optics, 2 runs (46 atoms, 32 k-points): 41 s (1 k-point for the optics, 80 empty bands) and 12 min (122 empty bands) on 4 vCPUs (AMD EPYC).", "Together these used 80 vCPU-minutes."]}}